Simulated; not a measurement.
{"formula": "Tl2ZnSiTe4", "space_group": "I-42m", "property": "effective masses", "method": {"name": "r²SCAN+rVV10 without spin–orbit coupling or phonons, as the bare bands' conductivity masses, averaged over each edge's carriers at 300 K", "program": "The DFT code and BoltzTraP2 26.3.1", "known_error": "Without spin–orbit coupling, masses in compounds of Tl, Pb, Bi, Po or At can be far off, and in our tests on two lead chalcogenides were about four times the measured ones or more."}, "notes": ["A carrier's mass is the harmonic mean over directions.", "The distance to the next band is the least at one k-point, among the states within 0.1 eV of the edge.", "Spin–orbit coupling on its heavy atoms can change the masses markedly.", "Coordinates of k are in the reciprocal axes of the conventional cell.", "The remaining notes are on the crystal's structure and ground state.", "The ground state's two gaps alone don't show whether spin–orbit coupling has inverted the bands.", "Without spin–orbit coupling, a narrow gap in r²SCAN+rVV10 of a compound of Sb, Te, Hg or Tl can be too wide as well as too narrow.", "With spin–orbit coupling a gap in r²SCAN+rVV10 is usually too narrow, unless the bands are inverted, so it needn't be nearer the real one than the gap without."], "values": {"electron_mass_mₑ": 0.49, "electron_masses_by_direction_mₑ": {"in the ab plane": 0.39, "along c": 1.1}, "electron_density_of_states_mass_mₑ": 0.61, "effective_density_of_conduction_states_at_300_K_per_cm3": 1.2e+19, "conduction_bottom_at": "zone-boundary point k = (1, 0, 0)", "distance_to_the_next_conduction_band_eV": 0.79, "hole_mass_mₑ": 0.54, "hole_masses_by_direction_mₑ": {"in the ab plane": 0.38, "along c": 3.5}, "hole_density_of_states_mass_mₑ": 1.1, "effective_density_of_valence_states_at_300_K_per_cm3": 3e+19, "valence_top_at": "near k = (0, 0, 0.82)", "distance_to_the_next_valence_band_eV": 0.34}, "structure": {"cell": {"a": 8.449, "c": 6.776}, "sites": [["Tl", "4c", 0, 0.5, 0], ["Zn", "2a", 0, 0, 0], ["Si", "2b", 0, 0, 0.5], ["Te", "8i", 0.1658, 0.1658, 0.2654]], "relaxed_in": "r²SCAN+rVV10", "starting_structure": "a calculated one, made by putting other elements into a structure from the Materials Project or the Crystallography Open Database and relaxing it with the learned potential PET-OMat"}, "ground_state": {"method": "r²SCAN+rVV10", "program": "dft", "energy_above_hull_meV_per_atom": 0, "magnetic_order": "none"}, "notes_on_the_results": {"notes": ["The valence band comes within 0.02 eV of its top at the zone-boundary point k = (1, 0, 0) too."]}, "run_times": {"this_property": ["r²SCAN+rVV10 single point with band energies, 2 runs (8 atoms, 96 k-points): 7 s (bands at 1 k-point) and 13 s (bands at 30 k-points) on 4 vCPUs (AMD EPYC).", "r²SCAN+rVV10 single point with band energies, 5 runs (8 atoms, 96 k-points): from 9 s (bands at 95 k-points) to 20 s (bands at 320 k-points) on 16 vCPUs, summing to 66 s.", "BoltzTraP2, band interpolation and Boltzmann transport (8 atoms, 3 bands, 369 irreducible k-points): 13 s on 4 vCPUs (AMD EPYC).", "Together these used 20 vCPU-minutes."]}}